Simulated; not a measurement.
{"formula": "Li3Cd2PtO6", "space_group": "C2/m", "property": "electric field gradients and quadrupole couplings", "method": {"name": "r²SCAN", "program": "dft", "known_error": "In our tests on 74 crystals, none a known magnet or with a U, 83 quadrupole couplings lay typically 10% from the measured ones, but small ones can be far off, and in four salts with nearly degenerate d orbitals Fe's Mössbauer splittings were mostly 1.6 to 3 times too large."}, "notes": ["The gradients are for atoms at rest. Vzz is the tensor's principal value of largest size. A coupling is the size of eQVzz/h, for the isotope's tabulated quadrupole moment Q (Stone, IAEA, INDC(NDS)-0833, 2021). A site's number counts its element's sites in the structure's order.", "Spin–orbit coupling is left out, which can move the gradients at and beside Pt. In our tests it moved some heavy elements' by next to nothing, and Bi's in Bi₂Se₃ by over half.", "The gradients are those of the magnetic state, whose order, uneven filling of the orbitals or slight distortion can give a site a gradient or an asymmetry that the structure's symmetry forbids. Where it makes a site's atoms differ, the largest is given. An NQR line leaves out the hyperfine field of that order, which would split it.", "The remaining notes are on the crystal's structure and ground state.", "Without a U, r²SCAN can turn an insulating oxide or halide with moments into a metal.", "The magnetic orders were compared without spin–orbit coupling, which is strong on Pt, and can change which is lowest.", "r²SCAN can give a metal moments that are too large, or that the real one lacks, and can choose the wrong order."], "caution": "Some of these results are doubtful; see the notes after them.", "values": {"sites": {"Li1": {"Vzz_1e21_V_per_m2": 0.17, "asymmetry": 0.25, "Vzz_axis": "at 80° to its shortest bond (to O)", "isotope": "7Li", "quadrupole_coupling_size_MHz": 0.163, "highest_NQR_line_MHz": 0.082}, "Li2": {"Vzz_1e21_V_per_m2": -0.16, "asymmetry": 0.32, "Vzz_axis": "at 85° to its shortest bond (to O)", "isotope": "7Li", "quadrupole_coupling_size_MHz": 0.153, "highest_NQR_line_MHz": 0.078}, "Cd": {"Vzz_1e21_V_per_m2": 4.97, "asymmetry": 0.23}, "Pt": {"Vzz_1e21_V_per_m2": null}, "O1": {"Vzz_1e21_V_per_m2": 9.25, "asymmetry": 0.02, "isotope": "17O", "quadrupole_coupling_size_MHz": 5.72, "highest_NQR_line_MHz": 1.72}, "O2": {"Vzz_1e21_V_per_m2": 8.87, "asymmetry": 0.31, "isotope": "17O", "quadrupole_coupling_size_MHz": 5.49, "highest_NQR_line_MHz": 1.62}}}, "structure": {"cell": {"a": 5.484, "b": 9.874, "c": 5.135, "beta": 109.12}, "sites": [["Li", "2a", 0, 0, 0], ["Li", "4g", 0, 0.3672, 0], ["Cd", "4h", 0, 0.1709, 0.5], ["Pt", "2d", 0, 0.5, 0.5], ["O", "4i", 0.2729, 0, 0.7354], ["O", "8j", 0.2179, 0.3573, 0.7432]], "relaxed_in": "r²SCAN", "starting_structure": "a calculated one from the Alexandria database"}, "ground_state": {"method": "r²SCAN", "program": "dft", "energy_above_hull_meV_per_atom": 42, "magnetic_order": "ferromagnetic", "kind_of_order_is_decided_in_this_method": false}, "notes_on_the_results": {"notes": ["In 10²¹ V/m², Vzz comes out as +8.28 (asymmetry 0.34) at Pt. That isn't given as a value, since it's what is left of large parts that cancel, on which our codes have disagreed.", "At Cd, O1 and O2, a coarser mesh of k-points may change the gradient by up to a quarter, or by 0.04 × 10²¹ V/m² where it is small.", "The remaining notes are on the crystal's structure and ground state.", "The magnetic order is undecided, since the lowest states are too close to rank with confidence.", "The ground state's Fermi level lies about 0.4 eV below a gap of about 2.4 eV, with 1 hole between them for every 12 atoms.", "Spin–orbit coupling takes the ground state's density of states at the Fermi level from 0.35 to 0.51 per eV per atom. So large a change may come from a sharp peak, and is then unreliable.", "Spin–orbit coupling takes the ground state's largest spin moment from 0.31 to 0.17 μB."]}, "run_times": {"this_property": ["r²SCAN single point with electric field gradients, 2 runs (12 atoms, spin-polarised): 84 s (720 k-points) and 1.9 min (1,536 k-points) on 16 vCPUs (Intel Xeon)."]}}